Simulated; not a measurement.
{"formula": "LiAg2AsSe4", "space_group": "I-4", "property": "relaxed structure and formation energy", "method": {"name": "r²SCAN+rVV10", "program": "dft"}, "notes": ["A learned potential took the relaxation's first steps, and DFT finished it. No distortion of lower symmetry was looked for, except any that an order of spins or orbitals brings, so the crystal may be unstable against one.", "The hull is built from a list of measured and predicted phases of these elements, in the same method. Most of those were relaxed by a learned potential and then loosely by DFT, which in a few left the potential's cell as it was.", "In our tests the cohesive energies of 22 transition metals missed by 0.4 eV per atom on average, and a compound carries its elements' errors in proportion.", "A label such as Ag1 counts that element's sites, in the structure's order.", "The formation energy is relative to bcc Li, fcc Ag, grey As and trigonal Se.", "Our list of phases has no other structure of this formula, so none was compared.", "r²SCAN+rVV10 puts Cu's and Ag's filled d levels too high, so such a compound's gap is typically 0.6 to 1.1 eV too narrow, and can close."], "structure": {"cell": {"a": 5.928, "c": 11.226}, "sites": [["Li", "2a", 0, 0, 0], ["Ag", "2b", 0, 0, 0.5], ["Ag", "2c", 0, 0.5, 0.25], ["As", "2d", 0, 0.5, 0.75], ["Se", "8g", 0.2193, 0.2647, 0.8725]], "relaxed_in": "r²SCAN+rVV10", "before_relaxation": {"source": "a calculated one from the Alexandria database", "space_group": "I-4", "cell": {"a": 6.013, "c": 11.472}, "sites": [["Li", "2a", 0, 0, 0], ["Ag", "2b", 0, 0, 0.5], ["Ag", "2c", 0, 0.5, 0.25], ["As", "2d", 0, 0.5, 0.75], ["Se", "8g", 0.222, 0.2653, 0.8722]]}}, "values": {"formation_energy_eV_per_atom": -0.32, "energy_above_hull_meV_per_atom": 53, "cohesive_energy_eV_per_atom": 3.05, "band_gap_eV": 0.71, "gap_is_direct": true, "least_direct_gap_eV": 0.71, "density_g_per_cm3": 5.17, "volume_Å3_per_atom": 24.65, "magnetic_order": "none", "dimensions_of_bonding": 3, "is_polar": false, "nearest_neighbours_Å": {"As–Se": 2.35, "Li–Se": 2.49, "Ag–Se": 2.6}, "neighbours": {"Li": "4 Se at 2.49 Å [LiSe₄ tetrahedron]", "Ag1": "4 Se at 2.60 Å [AgSe₄ tetrahedron]", "Ag2": "4 Se at 2.67 Å [AgSe₄ tetrahedron, angles 105 to 118°]", "As": "4 Se at 2.35 Å [AsSe₄ tetrahedron]", "Se": "1 As at 2.35 Å, 1 Li at 2.49 Å and 2 Ag at 2.60 and 2.67 Å"}, "lowest_mixture_of_other_formulas": [{"formula": "LiAsSe2", "space_group": "Cc", "share_of_atoms": 0.5, "formation_energy_eV_per_atom": -0.64, "structure_is_from": "the Materials Project"}, {"formula": "AgSe2", "space_group": "Pa-3", "share_of_atoms": 0.25, "formation_energy_eV_per_atom": -0.088, "structure_is_by_analogy": true}, {"formula": "Ag2Se", "space_group": "P2_12_12_1", "share_of_atoms": 0.25, "formation_energy_eV_per_atom": -0.125, "structure_is_from": "the Materials Project"}], "energy_above_that_mixture_meV_per_atom": 53}, "notes_on_the_results": {"notes": ["Through its 4 Se, Li shares corners with 8 Ag and 4 As. Through its 4 Se, each Ag shares corners with 4 Li, 4 Ag (Ag–Se–Ag 102°) and 4 As. Through its 4 Se, As shares corners with 4 Li and 8 Ag.", "No moments survive from a start with parallel spins.", "The band gap is direct, at Γ."], "on_the_method": {"known_error": "On compounds with a large volume per atom in our tests, it missed measured formation enthalpies by 0.06 eV per atom and volumes by 1.7% on average. Its competing phases and elements may have used any of our builds. Put on one zero, their energies agreed within 0.13 meV per atom in nine of ten, but about one magnetic run in fifty ended in another state."}}, "run_times": {"relaxation_and_ground_state": ["The learned potential PET-MAD, first guess at the structure, which DFT may not use (8 atoms): 13 s on 4 vCPUs (AMD EPYC).", "r²SCAN+rVV10 single point, 3 runs (8 atoms): from 15 s (200 k-points) to 19 s (256 k-points) on 4 vCPUs (Intel Xeon), summing to 52 s.", "r²SCAN+rVV10 relaxation (8 atoms, 5×5×5 k-mesh, 5 steps): 5 s on 16 vCPUs (AMD EPYC).", "r²SCAN+rVV10 single point with band energies (8 atoms, 128 k-points, bands at 97 k-points): 14 s on 16 vCPUs (Intel Xeon).", "r²SCAN+rVV10 single point with band energies (8 atoms, 128 k-points, bands at 3 k-points): 14 s on 4 vCPUs (Intel Xeon).", "Together these used 10 vCPU-minutes."]}}